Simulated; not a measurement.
{"formula": "Zr3Pt4Si4", "space_group": "Immm", "property": "optical response and colour of a metal", "method": {"name": "r²SCAN", "program": "dft", "known_error": "In our tests on 21 metals, its reflectance near 633 nm missed the measured one by 4 percentage points in the median, but by 19 to 28 in copper, TiN and AuAl₂, and in an earlier test by 38 in VN."}, "notes": ["The spectrum is that of independent particles, without local fields or spin–orbit coupling. The free electrons' damping isn't calculated, but taken as 0.1 eV. The transitions between bands are smeared by 0.1 eV, and their lifetimes, which would smooth peaks and dips, are left out.", "A reflectance is a flat surface's at normal incidence, and the colour is that of its mirror reflection in daylight. They and ε are means over polarisations. The film is free-standing and has that mean ε, and the sunlight is AM1.5G. The sphere is far smaller than the wavelength, and a value for a range is a mean over photon energy.", "The lowest plasmon is taken as the first energy at which ε₁ rises through zero with an ε₂ under 2, or under 5 if that zero is sharp. The strongest peak of energy loss can lie far higher. Over 8 eV ε₁ often grazes zero, so the plasmon can be many eV wide, and another zero could have counted. Its energy hasn't been tested against measurement."], "structure": {"cell": {"a": 4.026, "b": 6.802, "c": 13.052}, "sites": [["Zr", "2a", 0, 0, 0], ["Zr", "4j", 0.5, 0, 0.3796], ["Pt", "8l", 0, 0.2942, 0.3273], ["Si", "4h", 0, 0.1852, 0.5], ["Si", "4i", 0, 0, 0.2134]], "relaxed_in": "r²SCAN", "starting_structure": "a calculated one from the Alexandria database"}, "values": {"unscreened_plasma_energy_of_free_electrons_eV": 1.74, "least_unscreened_plasma_energy_over_polarisations_eV": 1.46, "polarisation_of_plasmon_and_onset": "along a", "lowest_plasmon_eV": 19.45, "interband_onset_eV": null, "reflectance_percent": {"450 nm": 47, "550 nm": 46, "633 nm": 48, "650 nm": 48}, "permittivity_at_633_nm": {"ε1": 6.9, "ε2": 18}, "interband_ε2": {"0.5 eV": 62, "0.75 eV": 30, "1 eV": 22, "1.25 eV": 22, "1.5 eV": 23, "2 eV": 18, "3 eV": 16, "5 eV": 11}, "colour_CIELAB": {"L*": 74, "a*": 1, "b*": -1, "C*": 1}, "sunlight_absorbed_by_an_opaque_piece_percent": 50, "daylight_through_a_10_nm_film_percent": 25, "width_of_hyperbolic_range_eV": 0.0, "absorption_of_a_small_sphere_in_water_um2_per_um3": {"400 to 700 nm": 11, "700 to 1350 nm": 4.3}, "mean_interband_ε2_from_800_to_2500_nm": 29}, "ground_state": {"method": "r²SCAN", "program": "dft", "energy_above_hull_meV_per_atom": 40, "magnetic_order": "none"}, "notes_on_the_results": {"notes": ["The free electrons' plasma energy is 1.74 eV (1.9 along a, 1.8 along b and 1.5 along c). The plasmon is given for light polarised along a, where the crystal conducts best. That polarisation's ε₁ first rises through zero at 0.25 eV, but with an ε₂ of 82 that is too damped to count as a plasmon. The lowest zero that is sharp, or has little loss, is the plasmon at 19.45 eV.", "For light polarised along a, the ε₂ of the transitions between bands is already over 1 at 0.3 eV, the lowest energy that is looked at, so no onset is given. A clear window, in which it stays under 1 just above the plasmon, is looked for only where the plasmon lies under 5 eV.", "At 633 nm, depending on the polarisation, it reflects 49% along a, 45% along b and 49% along c, a contrast of 5 points by the unrounded values.", "The absorption of a small sphere of it in water has no strong, clear peak between 0.5 and 5 eV, but rises to 38 μm² per μm³ by 5 eV. The sphere's plasmon needs ε₁ near −3.5 and a small ε₂.", "From 4.29 eV to 5.65 eV, ε₁ is negative for one polarisation and positive for another, and that is the widest of several such stretches. But to count as hyperbolic it has to be larger in size than ε₂ in both, and no such range is 0.05 eV wide. Within that stretch it comes nearest at 5.08 eV, where ε is 2.4 + 11i along a, 4.5 + 12i along b and −3.0 + 11i along c."]}, "run_times": {"this_property": ["r²SCAN single point with independent-particle optics (11 atoms, 432 k-points, 152 bands, k·p interpolation between the k-points): 3.2 min on 4 vCPUs (AMD EPYC)."]}}